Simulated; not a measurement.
{"formula": "GdNiAl2", "space_group": "Cmcm", "property": "surface energy and work function", "of": {"face": "(0 1 0)", "termination": "Gd, with 2 Al at 1.11 Å beneath it as cut"}, "method": {"name": "r²SCAN on a slab", "program": "dft", "known_error": "In our r²SCAN tests on four faces of Fe and Ni, work functions were 0.25 to 1.0 eV too low, and Fe's mean surface energy matched measurement; other magnets' are untested."}, "notes": ["The slab was started in the crystal's magnetic order, and no other was tried at the face.", "The surface stress is rough: in our test on one face of a metal, it went from 0.8 to 1.9 N/m with the mesh and the thickness.", "The moments are sizes, for each element's outermost atoms, however deep those lie. Each is within a sphere whose radius is about 0.4 of its atom's shortest bond, so a change in that bond at the face changes the value by that alone.", "The cut breaks 28.7 Gd–Al (3.33 Å), 7.2 Gd–Gd (3.63 Å) and 7.2 Gd–Ni (2.83 Å) bonds per nm², for the two new faces together.", "The slab is bare and stoichiometric. A learned potential (PET-OMat, with Tb for Gd) chose its cut and starting positions, from which r²SCAN relaxed it. A reconstruction may have been missed, and no other thickness was tried.", "The remaining notes are on the crystal's structure and ground state.", "r²SCAN can choose the wrong magnetic order in a metal."], "structure": {"cell": {"a": 4.054, "b": 10.357, "c": 6.866}, "sites": [["Gd", "4c", 0, 0.0569, 0.25], ["Ni", "4c", 0, 0.7834, 0.25], ["Al", "8f", 0, 0.3362, 0.056]], "relaxed_in": "r²SCAN", "starting_structure": "a calculated one from the Materials Project", "slab": {"atoms": 16, "thickness_A": 10.4, "surface_cell": {"a": 4.05, "b": 6.87, "gamma": 90.0}}}, "values": {"surface_energy_J_per_m2": 1.32, "work_function_eV": 2.72, "tensile_surface_stress_averaged_over_directions_N_per_m": 0.4, "outer_atoms_move_out_from_slab_middle_A": {"Gd": -0.18}, "moment_within_spheres_of_topmost_atoms_μB": {"Gd": 7.21}, "their_moment_within_spheres_in_the_crystal_μB": {"Gd": 7.1}}, "ground_state": {"method": "r²SCAN", "program": "dft", "energy_above_hull_meV_per_atom": 0, "magnetic_order": "ferromagnetic"}, "run_times": {"this_property": ["The learned potential PET-OMat, first guess at the structure, which DFT may not use (8 atoms): 13 s on 4 vCPUs (AMD EPYC).", "The learned potential PET-OMat, screening and relaxations of candidate slabs, 3 runs (at most 96 atoms): from 33 s (1 face) to 2.6 min (13 faces) on 16 vCPUs, summing to 3.7 min.", "r²SCAN relaxation in a fixed cell (16 atoms, 54 k-points, spin-polarised, cell with vacuum, 3 steps): 24 s on 16 vCPUs (AMD EPYC).", "r²SCAN single point, 2 runs (spin-polarised): 5 s (16 atoms, 112 k-points, cell with vacuum) and 7 s (8 atoms, 1,536 k-points) on one H100 GPU.", "r²SCAN single point (8 atoms, 1,456 k-points, spin-polarised): 2.1 min on 4 vCPUs (Intel Xeon 6975P-C).", "r²SCAN relaxation in a fixed cell, 2 runs (spin-polarised, cell with vacuum, 5 steps): 33 s (16 atoms, 81 k-points) and 92 s (48 atoms, 24 k-points) on 16 vCPUs.", "r²SCAN single point, 3 runs (spin-polarised): from 33 s (8 atoms, 1,960 k-points) to 3.2 min (48 atoms, 48 k-points, cell with vacuum) on 16 vCPUs (Intel Xeon), summing to 4.5 min.", "Together these used 3.0 vCPU-hours and 12 s of an H100.", "These runs were for 3 cuts of its faces together."]}}